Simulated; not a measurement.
{"formula": "Rb2MgCl4", "space_group": "I4/mmm", "property": "orbital make-up of the electronic states", "method": {"name": "r²SCAN+rVV10, with Löwdin's projections of the states", "program": "our DFT code", "known_error": "In our tests on 61 crystals, our DFT code and VASP agreed within 0.05 eV on a centre and 1 point on a share nine times in ten, but another choice of orbitals often changes a share by 10 to 60% of itself, and typically moves a centre by 0.1 eV, or by 0.3 for an early metal's d and 0.7 for a metal's p."}, "notes": ["Our DFT code projects the states on free atoms' orbitals, made orthogonal by Löwdin's method, and our own script averages over energy, so counts and shares are approximate.", "A shell's centre is the mean energy of the middle 80% of its filled states, over all its element's atoms, and its marks are the means around their 10% and 90% points. Its count includes its share of the bonds, so a formally empty shell has one too.", "Energies are from the valence-band top, and states are counted down to −17 eV. A shell may have gaps between its marks, so its centre is a mean and needn't be a level. Weight in a distant band can pull a mark far out, and the centre too.", "The shares of the highest filled and the lowest empty state are means over any states that are degenerate with them. Those within 0.3 eV can differ, since a flatter band nearby can outweigh that state.", "These states are calculated without spin–orbit coupling, which would split Rb 4p.", "The remaining notes are on the crystal's structure and ground state.", "The gap of a halide in r²SCAN+rVV10 is typically 25 to 35% too narrow, by our tests."], "caution": "Some of these results are doubtful; see the notes after them.", "structure": {"cell": {"a": 4.949, "c": 16.098}, "sites": [["Rb", "4e", 0, 0, 0.3569], ["Mg", "2a", 0, 0, 0], ["Cl", "4c", 0, 0.5, 0], ["Cl", "4e", 0, 0, 0.1558]], "relaxed_in": "r²SCAN+rVV10", "starting_structure": "a calculated one from the Materials Project"}, "values": {"filled_shells": {"Rb 4p": {"electrons_per_atom": 6.0, "centre_eV": -8.42, "lower_mark_eV": -8.5, "upper_mark_eV": -8.4}, "Cl 3p": {"electrons_per_atom": 5.8, "centre_eV": -1.07, "lower_mark_eV": -2.6, "upper_mark_eV": -0.2}}, "shares_within_0.3_eV_of_the_valence_band_top_percent": {"Cl 3p": 99, "the rest": 1}, "shares_within_0.3_eV_of_the_conduction_band_bottom_percent": {"Cl 3p": 2, "the rest": 98}, "shares_of_the_highest_filled_state_percent": {"Cl 3p": 100}, "shares_of_the_lowest_empty_state_percent": {"the rest": 100}}, "ground_state": {"method": "r²SCAN+rVV10", "program": "our DFT code", "energy_above_hull_meV_per_atom": 0, "magnetic_order": "none"}, "notes_on_the_results": {"notes": ["The highest energy at which Rb 4p holds most of the states is −8.35 eV, and the next band begins 4.25 eV above that.", "The rest of the states lies in shells that aren't named, such as most elements' outer s, or in no orbital, as between the atoms. At the conduction-band bottom it is so large that the named shells are a poor description. Most metals' empty p shells aren't projected on, so their neighbours' counts and shares take in part of that weight.", "The remaining notes are on the crystal's structure and ground state.", "Learned potentials relaxed some other structures of this formula and put them higher, and DFT didn't calculate them, so one may still be lower."]}, "run_times": {"this_property": ["Our DFT code, r²SCAN+rVV10 single point with density of states (7 atoms, 6×6×6 k-mesh, 12×12×12 k-mesh for the density of states): 14 s on 16 vCPUs (Intel Xeon)."]}}